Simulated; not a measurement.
{"formula": "La2IrSi3", "space_group": "P6/mmm", "property": "Mössbauer parameters", "of": {"nucleus": "193Ir"}, "method": {"name": "r²SCAN", "program": "dft", "known_error": "These runs use's own PAW data, which differ from the ground state's."}, "notes": ["Spin–orbit coupling is left out, which can move the gradients at and beside Ir. In our tests it moved some heavy elements' by next to nothing, and Bi's in Bi₂Se₃ by over half."], "structure": {"cell": {"a": 8.278, "c": 4.397}, "sites": [["La", "1a", 0, 0, 0], ["La", "3f", 0.5, 0, 0], ["Ir", "2d", "1/3", "2/3", 0.5], ["Si", "6m", 0.1672, 0.3344, 0.5]], "relaxed_in": "r²SCAN", "starting_structure": "a calculated one, made by putting other elements into a structure from the Materials Project or the Crystallography Open Database and relaxing it with the learned potential PET-OMat"}, "values": {"sites": {"Ir": {"isomer_shift_mm_per_s": 0.78, "quadrupole_splitting_mm_per_s": 6.75, "Vzz_1e21_V_per_m2": 43.8, "asymmetry": 0, "Vzz_axis": "along c"}}}, "ground_state": {"method": "r²SCAN", "program": "dft", "energy_above_hull_meV_per_atom": 0, "magnetic_order": "none"}, "notes_on_the_results": {"notes": ["The parameters are for atoms at rest. Velocities are for the γ ray of 73 keV. The splitting has the sign of eQVzz, for the ground level's tabulated quadrupole moment Q of +751 mb (Stone, IAEA, INDC(NDS)-0833, 2021).", "By Löwdin's projections in the DFT code, Ir's d orbitals hold 8.16 electrons, and dxy + dx²−y² − (dxz + dyz)/2 − dz² is −0.12, with z along the axis of Vzz. These counts move charge from anions to cations, so they compare only between sites with like neighbours, and to about 0.03 electron. A positive imbalance makes Vzz more positive, but uneven p orbitals, which aren't counted, often outweigh it.", "The isomer shift is against Ir metal, from the density at the nucleus by a straight line that is fitted to the measured shifts of 7 sites. So few sites make the known error itself unsure, and five of them are complex ions, which we calculated in salts of our own choice."]}, "run_times": {"this_property": ["r²SCAN single point with electric field gradients (12 atoms, 960 k-points): 96 s on 4 vCPUs (Intel Xeon).", "r²SCAN single point with electric field gradients on a coarser k-mesh as a check (12 atoms, 396 k-points): 25 s on 4 vCPUs (Intel Xeon).", "r²SCAN single point (12 atoms, 396 k-points): 27 s on 4 vCPUs (AMD EPYC).", "Together these used 9.9 vCPU-minutes."]}}